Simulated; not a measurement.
{"formula": "C10H10Fe2O6Se2Sn", "space_group": "P-1", "property": "Mössbauer parameters", "of": {"nucleus": "57Fe"}, "method": {"name": "r²SCAN+rVV10", "program": "dft", "known_error": "In our tests its isomer shifts missed 37 measured ones by 0.07 mm/s on average, and its splittings were typically a quarter off, but far more in FeSi, FeP and FeSe and where d orbitals are nearly degenerate."}, "notes": ["The parameters are for atoms at rest. Velocities are for the γ ray of 14.41 keV. The splitting has the sign of eQVzz, for the excited level's tabulated quadrupole moment Q of +160 mb (Stone, IAEA, INDC(NDS)-0833, 2021). A site's number counts its element's sites in the structure's order.", "The isomer shift is against α-iron, at room temperature, from the density at the nucleus by a straight line that is fitted to the measured shifts of 37 sites.", "Spin–orbit coupling is left out, which can move the gradients at and beside Sn. In our tests it moved some heavy elements' by next to nothing, and Bi's in Bi₂Se₃ by over half.", "The remaining notes are on the crystal's structure and ground state.", "In a crystal of molecules, the gap in r²SCAN+rVV10 was typically 35 to 45% narrower than by G₀W₀ in our tests."], "structure": {"cell": {"a": 8.969, "b": 9.793, "c": 10.21, "alpha": 64.36, "beta": 85.19, "gamma": 88.19}, "sites": [["Fe", "2i", 0.0601, 0.1566, 0.1377], ["Fe", "2i", 0.3273, 0.2582, 0.0979], ["Sn", "2i", 0.3248, 0.7684, 0.4167], ["H", "2i", 0.0454, 0.6529, 0.4671], ["H", "2i", 0.159, 0.5216, 0.5995], ["H", "2i", 0.1699, 0.5349, 0.4196], ["H", "2i", 0.1505, 0.9105, 0.5492], ["H", "2i", 0.3359, 0.9732, 0.5303], ["H", "2i", 0.3377, 0.7805, 0.1458], ["H", "2i", 0.3804, 0.2127, 0.5537], ["H", "2i", 0.4246, 0.4045, 0.5023], ["H", "2i", 0.485, 0.8917, 0.1548], ["H", "2i", 0.4722, 0.3236, 0.3791], ["C", "2i", 0.0063, 0.2248, 0.9579], ["C", "2i", 0.0423, 0.6972, 0.8409], ["C", "2i", 0.0627, -0.0017, 0.7679], ["C", "2i", 0.1545, 0.5985, 0.4848], ["C", "2i", 0.2501, 0.949, 0.4733], ["C", "2i", 0.3026, 0.4305, 0.1119], ["C", "2i", 0.3582, 0.3526, 0.9068], ["C", "2i", 0.366, 0.8643, 0.1836], ["C", "2i", 0.4628, 0.3019, 0.4935], ["C", "2i", 0.4893, 0.791, 0.8512], ["O", "2i", 0.0296, 0.7263, 0.1589], ["O", "2i", 0.1079, 0.6003, 0.8284], ["O", "2i", 0.1419, 0.0992, 0.7038], ["O", "2i", 0.2877, 0.544, 0.1193], ["O", "2i", 0.3701, 0.8257, 0.816], ["O", "2i", 0.3801, 0.4127, 0.7823], ["Se", "2i", 0.192, 0.1501, 0.3322], ["Se", "2i", 0.2665, 0.0479, 0.0537]], "relaxed_in": "r²SCAN+rVV10", "starting_structure": "a measured one from the Crystallography Open Database"}, "values": {"sites": {"Fe1": {"isomer_shift_mm_per_s": -0.18, "quadrupole_splitting_mm_per_s": -0.69, "Vzz_1e21_V_per_m2": -4.07, "asymmetry": 0.32, "Vzz_axis": "towards a neighbouring C"}, "Fe2": {"isomer_shift_mm_per_s": -0.19, "quadrupole_splitting_mm_per_s": -0.77, "Vzz_1e21_V_per_m2": -4.42, "asymmetry": 0.5, "Vzz_axis": "towards a neighbouring C"}}, "mean_isomer_shift_mm_per_s": -0.19}, "ground_state": {"method": "r²SCAN+rVV10", "program": "dft", "energy_above_hull_meV_per_atom": 330, "magnetic_order": "none"}, "notes_on_the_results": {"notes": ["By Löwdin's projections, Fe1's d orbitals hold 6.92 electrons, and dxy + dx²−y² − (dxz + dyz)/2 − dz² is −0.11, with z along the axis of Vzz; Fe2's d orbitals hold 6.92 electrons, and dxy + dx²−y² − (dxz + dyz)/2 − dz² is −0.11, with z along the axis of Vzz. These counts move charge from anions to cations, so they compare only between sites with like neighbours, and to about 0.03 electron. A positive imbalance makes Vzz more positive, but uneven p orbitals, which aren't counted, often outweigh it."]}, "run_times": {"this_property": ["r²SCAN+rVV10 single point with electric field gradients (62 atoms, 60 k-points): 95 s on 16 vCPUs (Intel Xeon).", "r²SCAN+rVV10 single point (62 atoms, 60 k-points): 2.1 min on 16 vCPUs (Intel Xeon).", "Together these used 59 vCPU-minutes."]}}